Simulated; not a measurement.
{"formula": "Ca3Au4Sb2", "space_group": "C2/m", "property": "relaxed structure and formation energy", "method": {"name": "r²SCAN", "program": "dft", "known_error": "On compounds other than oxides and halides in our tests, it missed measured formation enthalpies by 0.06 eV per atom and volumes by 1.6% on average. Its competing phases and elements may have used any of our builds. Put on one zero, their energies agreed within 0.13 meV per atom in nine of ten, but about one magnetic run in fifty ended in another state."}, "notes": ["The values with spin–orbit coupling rest on a further run, with no atom moved. All the others leave it out.", "The hull is built from a list of measured and predicted phases of these elements, in the same method. Most of those were relaxed by a learned potential and then loosely by DFT, which in a few left the potential's cell as it was.", "In our tests the cohesive energies of 22 transition metals missed by 0.4 eV per atom on average, and a compound carries its elements' errors in proportion.", "The states at the Fermi level are averaged over about 0.1 eV.", "A label such as Ca1 counts that element's sites, in the structure's order.", "The formation energy is relative to fcc Ca, fcc Au and rhombohedral Sb.", "Our list of phases has no other structure of this formula, so none was compared."], "structure": {"cell": {"a": 11.281, "b": 4.608, "c": 9.093, "beta": 111.33}, "sites": [["Ca", "2a", 0, 0, 0], ["Ca", "4i", 0.3382, 0, 0.3308], ["Au", "4i", 0.0549, 0, 0.3907], ["Au", "4i", 0.2791, 0, 0.9437], ["Sb", "4i", 0.3884, 0, 0.7218]], "relaxed_in": "r²SCAN", "before_relaxation": {"source": "a calculated one from the Alexandria database", "space_group": "C2/m", "cell": {"a": 11.163, "b": 4.675, "c": 9.233, "beta": 114.55}, "sites": [["Ca", "2a", 0, 0, 0], ["Ca", "4i", 0.3496, 0, 0.3173], ["Au", "4i", 0.0829, 0, 0.4208], ["Au", "4i", 0.2855, 0, 0.9494], ["Sb", "4i", 0.371, 0, 0.7093]]}}, "values": {"formation_energy_eV_per_atom": -0.848, "energy_above_hull_meV_per_atom": 23, "cohesive_energy_eV_per_atom": 3.63, "band_gap_eV": 0.0, "states_at_fermi_level_per_eV_per_atom": 0.23, "unenhanced_sommerfeld_coefficient_mJ_per_K2_per_mol_of_atoms": 0.54, "density_g_per_cm3": 8.69, "volume_Å3_per_atom": 24.46, "magnetic_order": "none", "formation_energy_with_spin_orbit_eV_per_atom": -0.851, "band_gap_with_spin_orbit_eV": 0.0, "states_at_fermi_level_with_spin_orbit_per_eV_per_atom": 0.25, "dimensions_of_bonding": 3, "is_polar": false, "nearest_neighbours_Å": {"Au–Sb": 2.69, "Au–Au": 2.7, "Ca–Au": 3.26}, "neighbours": {"Ca1": "8 Au (4 at 3.29, 2 at 3.37 and 2 at 3.38 Å), 4 Sb at 3.31 Å and 2 Ca at 3.91 Å", "Ca2": "8 Au at 3.26 to 3.43 Å, 4 Sb (1 at 3.29, 2 at 3.34 and 1 at 3.39 Å) and 2 Ca at 3.82 and 3.91 Å", "Au1": "2 Sb at 2.69 Å, 1 Au at 2.70 Å and 6 Ca at 3.26 to 3.43 Å", "Au2": "2 Au at 2.70 Å, 1 Sb at 2.72 Å and 6 Ca at 3.29 to 3.37 Å", "Sb": "3 Au (2 at 2.69 and 1 at 2.72 Å) and 6 Ca at 3.29 to 3.39 Å"}, "lowest_mixture_of_other_formulas": [{"formula": "CaAuSb", "space_group": "P6_3mc", "share_of_atoms": 0.667, "formation_energy_eV_per_atom": -0.924, "structure_is_from": "OQMD"}, {"formula": "CaAu2", "space_group": "Imma", "share_of_atoms": 0.333, "formation_energy_eV_per_atom": -0.763, "structure_is_from": "the Materials Project"}], "energy_above_that_mixture_meV_per_atom": 23}, "notes_on_the_results": {"notes": ["DFT reaches this structure both by itself and after a learned potential has taken the relaxation's first steps. No distortion of lower symmetry was looked for, except any that an order of spins or orbitals brings, so the crystal may be unstable against one.", "No lower state came from starting with parallel spins."]}, "run_times": {"relaxation_and_ground_state": ["The learned potential PET-MAD, first guess at the structure, which DFT may not use (9 atoms): 12 s on 4 vCPUs (Intel Xeon).", "r²SCAN single point, 3 runs (9 atoms): from 14 s to 17 s (both of those: 50 k-points, spin-polarised) on 4 vCPUs (AMD EPYC), summing to 45 s.", "r²SCAN single point, 3 runs (9 atoms): from 10 s to 16 s (both of those: 180 k-points, spin-polarised, light settings) on 16 vCPUs, summing to 39 s.", "r²SCAN relaxation, 2 runs (9 atoms): 11 s (72 k-points, 7 steps) and 16 s (192 k-points, 6 steps) on 16 vCPUs (AMD EPYC).", "r²SCAN single point with band energies (9 atoms, 240 k-points, bands at 298 k-points): 29 s on 16 vCPUs (AMD EPYC).", "r²SCAN single point with density of states (9 atoms, 100 k-points, 800-point k-mesh for the density of states): 16 s on 16 vCPUs (AMD EPYC).", "r²SCAN+SOC single point with density of states (9 atoms, 100 k-points, 800-point k-mesh for the density of states): 48 s on 16 vCPUs (AMD EPYC).", "Together these used 46 vCPU-minutes."]}}